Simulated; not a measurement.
{"formula": "RbFePuS3", "space_group": "P2_1/m", "property": "plasma frequency and Fermi velocity", "method": {"name": "r²SCAN+rVV10", "program": "The DFT code and BoltzTraP2 26.3.1", "known_error": "In our tests on 28 metals, its plasma frequencies missed the measured ones by 13% in the median and were mostly too high, most of all in the magnets Fe and FeSn, at 1.7 and 2.6 times the measured."}, "notes": ["BoltzTraP2 interpolated the bands from 504 irreducible k-points. The sums over the Fermi surface are at 300 K, without spin–orbit coupling. The plasma frequency is Drude's, unscreened. All electrons are taken to have one mean free path λ, which isn't calculated. Correlations that make electrons heavier are left out.", "In reality an actinide's 5f bands are much changed by spin–orbit coupling and by correlation, which are left out, so these figures are only a rough guide wherever those bands reach the Fermi level.", "These are the figures of the magnetic order that is given, and can change much with that order.", "The remaining notes are on the crystal's structure and ground state.", "A partly filled 5f shell has several states in r²SCAN, and a calculation can end in one that is up to 0.1 eV per atom above the lowest, with another gap and another ranking of the magnetic orders.", "r²SCAN puts the filled 5f levels of plutonium too high and the empty ones too low, which can close a gap, and then makes its magnetic order unreliable.", "r²SCAN+rVV10 can give a metal moments that are too large, or that the real one lacks, and can choose the wrong order.", "r²SCAN puts the magnetic metals Cr, Fe and Co too low in energy beside many of their compounds, so this crystal's energy above the hull may be too high."], "caution": "Some of these results are doubtful; see the notes after them.", "structure": {"cell": {"a": 9.122, "b": 3.982, "c": 9.297, "beta": 107.78}, "sites": [["Rb", "2e", 0.1988, 0.25, 0.2283], ["Fe", "2e", 0.0713, 0.25, 0.5884], ["Pu", "2e", 0.6666, 0.25, 0.1578], ["S", "2e", 0.1214, 0.25, 0.8446], ["S", "2e", 0.5422, 0.25, 0.8468], ["S", "2e", 0.8068, 0.25, 0.4731]], "relaxed_in": "r²SCAN+rVV10", "starting_structure": "a calculated one from the Alexandria database"}, "values": {"plasma_frequency_eV": 0.24, "rms_fermi_velocity_1e5_m_per_s": 0.86, "resistivity_times_mean_free_path_1e-16_ohm_m2": 857, "lowest_plasma_frequency_eV": 0.09, "highest_plasma_frequency_eV": 0.29, "resistivity_times_mean_free_path_along_best_axis_1e-16_ohm_m2": 525, "resistivity_times_mean_free_path_along_worst_axis_1e-16_ohm_m2": null, "spin_polarisation_of_current_percent": 100}, "ground_state": {"method": "r²SCAN+rVV10", "program": "dft", "energy_above_hull_meV_per_atom": 37, "magnetic_order": "ferrimagnetic", "kind_of_order_is_decided_in_this_method": false}, "notes_on_the_results": {"notes": ["The plasma frequency is 0.29 eV along b, 0.28 at 2° from [101] and 0.09 at 3° from [10−1], with a root mean square of 0.24.", "The resistivity times λ is 525 × 10⁻¹⁶ Ω m² along b, 713 along [101] and 5200 at 2° from [10−1], with a harmonic mean of 857. A product of over 999 isn't given as a value, since it is only rough, and the k-mesh's noise can make it far too low.", "The mean plasma frequency is 0.24 eV for the majority spin and 0.00 eV for the minority spin, which add in squares. In these sums the two spins have 0.08 and 0.00 states per eV and atom. With one relaxation time, the current's spin polarisation is 100%, in favour of the majority spin.", "A plasma frequency under 0.2 eV may be mostly the k-mesh's noise.", "In this method it has few carriers, whose number rests on a slight overlap of the bands, so these figures are only rough.", "The remaining notes are on the crystal's structure and ground state.", "The ground state's moments on plutonium are the spins alone, without the orbital moments that spin–orbit coupling brings. The real moments on plutonium, and their order, may be quite different, or they may vanish.", "The magnetic order is undecided, since the lowest states are too close to rank with confidence.", "The ground state's bands, in r²SCAN+rVV10, touch or overlap only slightly, and that functional can close a real gap.", "Spin–orbit coupling takes the ground state's density of states at the Fermi level from 0.12 to 0.15 per eV per atom."]}, "run_times": {"this_property": ["r²SCAN+rVV10 single point with band energies, 5 runs (12 atoms, 288 k-points, spin-polarised): from 2.7 min (bands at 180 k-points) to 4.0 min (bands at 504 k-points) on 16 vCPUs (Intel Xeon), summing to 16 min.", "BoltzTraP2, band interpolation and Boltzmann transport, 3 runs (12 atoms, 9 bands): from 3 s (504 irreducible k-points) to 4 s (180 irreducible k-points) on 4 vCPUs (AMD EPYC), summing to 11 s.", "Together these used 4.4 vCPU-hours."]}}